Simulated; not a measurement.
{"film": "amorphous In–Zn oxide (In:Zn = 1:5)", "defect": "none", "method": "Plane-wave PAW DFT in VASP 6.6.1, with the potentials In_d, Ga_d_GW, Zn, O and H, at 450 eV, in a periodic amorphous cell of about 72 metal atoms, made self-consistent at the one k-point (¼, ¼, ¼). Each run begins with a rough one in PBEsol, which in a charged cell gives a BRMIX warning, as it starts from neutral atoms. Every run is a single point at a structure that r²SCAN relaxed in our DFT code, in a cell that a learned potential had quenched. r²SCAN and LAK are meta-GGAs, and HSE06 is a screened hybrid. A quadrupole coupling, as NMR sees it, is C_Q = eQV_zz/h, where V_zz is the largest principal value in size of the electric field gradient at the nucleus, with the atoms at rest and no spin. η is that tensor's asymmetry, from 0 to 1, and near 1 the sign of C_Q means little. Q is 2.85783 for ²H, −25.58 for ¹⁷O, 772 for ¹¹⁵In, 107 for ⁷¹Ga and 122 for ⁶⁷Zn, in mb (Pyykkö, Mol. Phys. 116, 1328, 2018), the last good to 8%. The cores are frozen, so their polarisation is left out. Semicore r²SCAN frees the s and p shells under the metals' d shells, with their _sv_GW potentials at 520 eV. In, Ga and Zn count as bonded to O within 2.65, 2.35 and 2.5 Å, and to H within 2.45, 2.2 and 2.25, and H to O within 1.3.", "film's_making": "The film is modelled by 6 cubic, periodic and stoichiometric cells of 150 atoms, with no surface and no hydrogen of their own. A learned potential cooled each from a melt, at 30 K/ps from 1,900 to 700 K, at no pressure. Most compositions were cooled more slowly, but those like this one then tend to crystallise. 2 more of this film's cells were dropped for beginning to crystallise. r²SCAN relaxed the cells to zero pressure, though a cube keeps a shear stress of about 1 GPa, and aged them: it put a vacancy (neutral, and +2) or a proton at each O, or a hydride beside each metal atom, relaxed, undid that and relaxed again, and kept any form that was over 0.04 eV lower with no O–O or metal–metal bond. A wider search can still find lower ones. A sputtered or ALD film isn't made so, and its structure may differ.", "known_errors": "Against PySCF's r²SCAN with all electrons in 11 small molecules, the gradients at In, Ga and Zn were on average 10 to 12% too small with the usual potentials, and 2 to 4% with semicore ones, which free the next s and p shells. With either they were about 4% too small at O, and 3% too large at H. In four cells of amorphous InGaZnO₄, semicore potentials raised In's by 10%, Ga's by 9% and Zn's by 4%. No value here is corrected for that. In five defects' cells with the usual potentials, a cutoff of 600 eV or four k-points moved an element's in r²SCAN by under 1% on average. No larger cell was tried, and no second code has repeated a film.", "lab_check": "Against seven measured couplings of Zn, Ga and O in crystalline oxides and hydroxides, r²SCAN's median miss was 20%, which misses our bar of 15%, LAK's 20% and HSE06's 18%. r²SCAN's were 20 to 26% too small at three Ga, 43% at the one Zn, and up to 17% too large at three O. With semicore potentials, which we tried afterwards, its median miss was 18%. We found none at In or H, or in a film.", "series": "Quadrupole couplings: perfect cells of amorphous In–Zn oxide (In:Zn = 1:5)", "cell": {"name": "cell 1", "atoms": "In12 Zn60 O78", "side_Å": 12.31, "film's_density_g/cm³": 5.92}, "¹¹⁵In": {"columns": "the atom (and its neighbours), its shortest and longest bonds in Å, C_Q in MHz in r²SCAN, LAK, HSE06 and semicore r²SCAN, and η in r²SCAN", "rows": ["0 (6 O) 2.16 2.52 212 209 222 237 0.31", "1 (5 O) 2.03 2.27 -321 -318 -341 -345 0.71", "2 (5 O) 2.08 2.22 288 282 304 318 0.33", "3 (5 O) 2.12 2.24 -154 -153 -167 -175 0.22", "4 (6 O) 2.09 2.25 -85 -84 -87 -90 0.59", "5 (5 O) 2.10 2.35 103 -101 109 118 0.99", "6 (6 O) 2.06 2.27 -188 -187 -197 -193 0.04", "7 (5 O) 2.08 2.25 -165 -164 -179 -184 0.48", "8 (5 O) 2.08 2.30 112 112 118 117 0.89", "9 (5 O) 2.06 2.30 -221 -221 -236 -244 0.71", "10 (5 O) 2.04 2.60 284 282 298 320 0.31", "11 (6 O) 2.14 2.47 178 178 187 199 0.64"], "mean_size_of_C_Q_MHz": {"all": {"r²SCAN": 193, "LAK": 191, "HSE06": 204, "semicore r²SCAN": 211}, "the 8 with 5 O": {"r²SCAN": 206, "LAK": 204, "HSE06": 219, "semicore r²SCAN": 227}, "the 4 with 6 O": {"r²SCAN": 166, "LAK": 164, "HSE06": 173, "semicore r²SCAN": 179}}}, "⁶⁷Zn": {"columns": "the atom (and its neighbours), its shortest and longest bonds in Å, C_Q in MHz in r²SCAN, LAK, HSE06 and semicore r²SCAN, and η in r²SCAN", "rows": ["12 (4 O) 1.90 1.98 16.9 17.3 17.4 16.5 0.66", "13 (4 O) 1.92 2.12 -18.8 -19.1 -19.6 -19.9 0.96", "14 (4 O) 1.94 1.98 -11.3 -11.5 -11.8 -13.2 0.33", "15 (4 O) 1.98 2.04 -18.4 -18.7 -19.2 -18.7 0.54", "16 (4 O) 1.95 2.00 14.0 14.4 14.4 15.3 0.82", "17 (4 O) 1.94 2.01 15.7 16.1 16.0 16.4 0.94", "18 (4 O) 1.91 2.14 23.9 24.4 24.5 23.8 0.80", "19 (4 O) 1.90 2.11 -25.0 -25.3 -26.3 -26.0 0.58", "20 (4 O) 2.00 2.05 -14.8 -15.2 -15.6 -16.0 0.40", "21 (4 O) 1.93 2.01 -19.2 -19.5 -20.1 -19.4 0.74", "22 (5 O) 1.99 2.21 11.7 12.0 -11.9 12.4 0.97", "23 (4 O) 1.92 2.12 23.1 23.6 23.6 23.7 0.45", "24 (4 O) 1.92 2.02 -17.4 -17.6 -18.2 -18.2 0.28", "25 (4 O) 1.96 2.04 25.3 25.9 25.6 26.8 0.44", "26 (4 O) 1.92 2.01 31.0 31.5 31.3 32.4 0.43", "27 (4 O) 1.92 1.99 12.2 12.4 12.4 11.9 0.89", "28 (4 O) 1.96 2.10 20.5 20.9 20.8 21.0 0.56", "29 (4 O) 1.90 2.00 -15.8 -15.9 -16.2 -17.2 0.71", "30 (4 O) 1.93 2.03 23.9 24.4 24.4 25.6 0.55", "31 (4 O) 1.92 2.13 30.3 30.9 30.7 31.0 0.09", "32 (4 O) 1.91 2.13 27.9 28.3 28.3 28.1 0.18", "33 (4 O) 1.92 2.15 20.3 20.8 20.8 20.2 0.33", "34 (4 O) 1.91 1.99 14.1 14.4 14.6 13.9 0.70", "35 (4 O) 1.93 2.06 8.2 8.2 8.5 7.8 0.43", "36 (4 O) 1.90 2.01 -13.9 -14.1 -14.5 -13.6 0.80", "37 (4 O) 1.95 2.00 6.0 6.2 6.1 6.4 0.35", "38 (4 O) 1.99 2.09 28.5 29.1 28.8 30.6 0.36", "39 (4 O) 1.89 1.98 -13.1 -13.2 -13.8 -13.7 0.88", "40 (4 O) 1.94 2.12 37.8 38.5 38.2 39.6 0.47", "41 (4 O) 1.93 1.99 15.0 15.3 15.4 15.0 0.82", "42 (5 O) 1.99 2.36 25.8 26.4 26.1 26.9 0.50", "43 (4 O) 1.98 2.13 20.9 21.4 21.5 22.2 0.82", "44 (5 O) 1.92 2.42 16.6 17.0 17.2 16.0 0.51", "45 (4 O) 1.93 2.01 25.0 25.4 25.3 26.2 0.38", "46 (4 O) 1.93 2.13 -20.7 -21.1 -21.6 -21.5 0.59", "47 (4 O) 1.88 2.08 -29.0 -29.2 -30.8 -29.1 0.44", "48 (4 O) 1.92 1.98 16.9 17.2 17.2 18.2 0.71", "49 (4 O) 1.96 2.12 -15.5 -15.9 -16.2 -15.9 0.88", "50 (4 O) 1.87 2.01 -19.4 -19.7 -20.3 -19.8 0.77", "51 (4 O) 1.94 2.08 -17.9 -18.3 -18.7 -19.6 0.61", "52 (4 O) 1.87 2.08 26.6 27.1 27.3 26.5 0.18", "53 (5 O) 2.03 2.12 10.2 10.3 10.3 10.7 0.58", "54 (4 O) 1.92 2.11 29.8 30.4 30.3 30.3 0.32", "55 (5 O) 1.98 2.21 -20.4 -20.9 -21.0 -20.5 0.94", "56 (5 O) 1.95 2.38 23.0 23.4 23.5 23.5 0.84", "57 (4 O) 2.01 2.04 -14.7 -15.1 -15.1 -16.4 0.15", "58 (4 O) 1.92 2.06 26.4 26.8 26.8 27.3 0.71", "59 (5 O) 2.06 2.09 14.7 15.0 14.8 15.2 0.46", "60 (4 O) 1.93 2.05 19.3 19.8 19.9 19.6 0.61", "61 (4 O) 1.92 2.04 -21.0 -21.3 -22.2 -20.8 0.42", "62 (4 O) 1.94 1.98 11.6 11.9 11.8 12.0 0.39", "63 (4 O) 1.88 2.12 30.2 30.9 30.7 31.4 0.47", "64 (4 O) 1.95 2.07 25.3 25.7 25.8 26.3 0.61", "65 (4 O) 1.92 2.10 18.7 19.2 19.4 19.3 0.41", "66 (4 O) 1.91 2.03 22.5 22.9 23.0 23.5 0.67", "67 (4 O) 1.93 2.10 -20.4 20.7 -21.2 -20.9 1.00", "68 (4 O) 1.95 2.10 29.3 29.9 29.6 31.0 0.39", "69 (4 O) 1.92 2.06 -20.0 -20.3 -21.0 -20.6 0.62", "70 (4 O) 1.92 2.09 16.9 17.2 17.3 16.9 0.78", "71 (4 O) 1.88 2.08 -30.0 -30.3 -31.6 -30.8 0.83"], "mean_size_of_C_Q_MHz": {"all": {"r²SCAN": 20.2, "LAK": 20.6, "HSE06": 20.8, "semicore r²SCAN": 20.9}, "the 53 with 4 O": {"r²SCAN": 20.6, "LAK": 21.0, "HSE06": 21.2, "semicore r²SCAN": 21.3}, "the 7 with 5 O": {"r²SCAN": 17.5, "LAK": 17.8, "HSE06": 17.8, "semicore r²SCAN": 17.9}}}, "¹⁷O": {"columns": "the atom (and its neighbours), its shortest and longest bonds in Å, C_Q in MHz in r²SCAN, LAK, HSE06 and semicore r²SCAN, and η in r²SCAN", "rows": ["72 (InZn3) 1.97 2.13 -2.34 -2.16 -2.53 -2.34 0.82", "73 (Zn4) 1.94 2.01 -1.75 -1.73 -1.78 -1.74 0.37", "74 (InZn3) 1.94 2.17 2.69 2.60 2.78 2.66 0.84", "75 (InZn3) 2.00 2.18 5.83 5.42 6.09 5.82 0.44", "76 (InZn3) 1.97 2.06 -2.26 -2.12 -2.42 -2.25 0.93", "77 (In2Zn3) 1.99 2.60 -2.86 -2.75 -2.97 -2.85 0.90", "78 (InZn3) 1.92 2.09 2.05 1.92 2.17 2.04 0.81", "79 (InZn3) 1.97 2.17 -1.76 -1.64 -1.89 -1.75 0.70", "80 (In2Zn3) 1.95 2.52 -1.70 -1.65 -1.76 -1.69 0.41", "81 (InZn3) 2.00 2.16 1.98 1.89 2.08 1.96 0.60", "82 (InZn3) 1.92 2.11 -1.95 -1.91 -1.94 -1.93 0.74", "83 (Zn4) 1.92 2.06 -1.99 -1.92 -2.04 -1.98 0.78", "84 (InZn3) 1.88 2.22 5.26 4.91 5.51 5.26 0.17", "85 (InZn3) 1.92 2.25 -2.63 -2.44 -2.75 -2.62 0.88", "86 (In2Zn2) 1.96 2.18 1.62 1.48 1.74 1.61 0.87", "87 (InZn2) 1.93 2.08 4.73 -4.44 -4.98 -4.73 1.00", "88 (In3Zn) 2.10 2.35 2.57 2.43 2.78 2.56 0.88", "89 (InZn3) 1.96 2.14 -2.03 -1.96 -2.13 -2.02 0.28", "90 (Zn4) 1.91 1.95 0.76 0.73 0.78 0.75 0.70", "91 (InZn3) 1.93 2.26 -0.78 0.73 -0.82 -0.78 0.97", "92 (Zn4) 1.92 2.12 -1.69 -1.59 -1.75 -1.68 0.74", "93 (Zn5) 2.01 2.13 -1.85 -1.83 -1.87 -1.83 0.27", "94 (InZn2) 1.92 2.12 3.50 3.35 3.64 3.49 0.89", "95 (Zn4) 1.93 2.04 3.01 2.92 3.08 3.00 0.46", "96 (InZn3) 1.90 2.23 -2.45 -2.40 -2.55 -2.44 0.15", "97 (In2Zn2) 1.98 2.24 -3.32 -3.10 -3.58 -3.31 0.30", "98 (Zn4) 1.92 2.09 1.57 1.51 1.61 1.57 0.90", "99 (InZn3) 1.90 2.22 2.92 2.80 3.01 2.91 0.95", "100 (Zn4) 1.90 2.03 -1.16 -1.07 -1.21 -1.16 0.55", "101 (In2Zn2) 1.97 2.23 -1.66 -1.56 -1.81 -1.65 0.85", "102 (InZn3) 1.96 2.09 -1.95 -1.82 -2.14 -1.94 0.53", "103 (Zn4) 1.87 2.11 -2.50 -2.38 -2.54 -2.49 0.54", "104 (InZn3) 1.92 2.25 -1.60 -1.47 -1.64 -1.59 0.27", "105 (InZn3) 1.99 2.12 -3.68 -3.49 -3.88 -3.65 0.73", "106 (Zn4) 1.99 2.12 -2.29 -2.20 -2.38 -2.27 0.35", "107 (Zn4) 1.92 2.12 3.04 2.89 3.13 3.03 0.46", "108 (Zn4) 1.93 2.02 2.07 1.95 2.16 2.05 0.54", "109 (Zn4) 1.87 1.98 -1.38 1.32 -1.44 -1.38 0.99", "110 (InZn3) 1.98 2.22 1.94 1.84 2.08 1.94 0.52", "111 (Zn4) 1.93 2.00 -2.30 -2.26 -2.33 -2.28 0.67", "112 (In2Zn2) 2.06 2.11 -2.31 -2.13 -2.54 -2.31 0.46", "113 (Zn4) 1.93 2.00 1.62 1.55 1.65 1.61 0.94", "114 (Zn4) 1.91 1.99 1.37 1.32 -1.41 1.36 1.00", "115 (In2Zn2) 2.08 2.21 3.40 3.26 3.55 3.39 0.46", "116 (In2Zn2) 1.95 2.30 2.53 2.46 2.62 2.50 0.89", "117 (Zn3) 1.89 1.93 2.97 2.81 3.06 2.96 0.58", "118 (InZn3) 1.88 2.19 -3.07 -2.98 -3.09 -3.04 0.50", "119 (Zn4) 1.94 2.15 1.54 1.37 1.63 1.54 0.78", "120 (In2Zn2) 1.92 2.20 -2.84 -2.73 -2.97 -2.82 0.88", "121 (InZn3) 1.99 2.16 4.01 3.86 4.13 3.99 0.57", "122 (Zn4) 1.92 2.06 1.50 1.42 1.53 1.50 0.21", "123 (InZn2) 1.88 2.09 3.78 3.39 4.02 3.77 0.45", "124 (InZn3) 1.91 2.25 2.61 2.43 2.72 2.60 0.61", "125 (Zn4) 1.94 2.14 -2.06 -1.91 -2.18 -2.06 0.64", "126 (InZn3) 1.96 2.24 -1.73 -1.64 -1.87 -1.73 0.67", "127 (InZn3) 1.99 2.08 -2.72 -2.53 -2.91 -2.72 0.22", "128 (Zn4) 1.95 2.04 2.79 2.57 2.90 2.77 0.38", "129 (Zn4) 1.95 2.03 -2.14 -2.01 -2.20 -2.12 0.88", "130 (Zn4) 1.98 2.06 -2.36 -2.17 -2.48 -2.35 0.34", "131 (InZn3) 1.90 2.30 -2.03 -1.92 -2.07 -2.03 0.18", "132 (In2Zn2) 2.01 2.27 -2.80 -2.61 -3.07 -2.80 0.50", "133 (InZn3) 1.94 2.17 -2.92 -2.84 -3.02 -2.90 0.50", "134 (Zn4) 1.93 2.01 -1.60 -1.52 -1.66 -1.58 0.71", "135 (InZn3) 1.96 2.22 1.35 1.31 1.36 1.33 0.81", "136 (InZn3) 1.94 2.21 -2.33 -2.28 -2.32 -2.29 0.07", "137 (InZn2) 1.92 2.11 3.89 3.62 4.06 3.90 0.48", "138 (InZn3) 1.97 2.15 2.24 2.18 2.29 2.22 0.81", "139 (In2Zn2) 2.00 2.23 -1.53 -1.50 -1.67 -1.52 0.69", "140 (InZn3) 1.91 2.16 2.49 2.35 2.63 2.49 0.80", "141 (In3) 2.08 2.17 3.40 3.20 3.55 3.38 0.51", "142 (InZn3) 1.94 2.20 -2.64 -2.49 -2.78 -2.63 0.71", "143 (InZn3) 1.94 2.42 3.95 3.71 4.12 3.93 0.55", "144 (Zn5) 2.04 2.13 1.35 1.30 1.38 1.34 0.20", "145 (Zn4) 1.90 2.01 -1.17 -1.14 -1.19 -1.18 0.88", "146 (Zn4) 1.95 2.04 -2.14 -2.04 -2.20 -2.12 0.57", "147 (Zn5) 1.98 2.38 -1.97 -1.96 -1.99 -1.96 0.71", "148 (Zn4) 1.94 2.36 -2.38 -2.36 -2.47 -2.37 0.54", "149 (InZn3) 1.97 2.16 -2.68 -2.52 -2.86 -2.68 0.29"], "mean_size_of_C_Q_MHz": {"all": {"r²SCAN": 2.4, "LAK": 2.28, "HSE06": 2.51, "semicore r²SCAN": 2.39}, "the 6 with 3 metals": {"r²SCAN": 3.71, "LAK": 3.47, "HSE06": 3.88, "semicore r²SCAN": 3.7}, "the 67 with 4 metals": {"r²SCAN": 2.32, "LAK": 2.2, "HSE06": 2.43, "semicore r²SCAN": 2.31}, "the 5 with 5 metals": {"r²SCAN": 1.95, "LAK": 1.9, "HSE06": 1.99, "semicore r²SCAN": 1.93}}}, "run_times": ["r²SCAN ground state, with core levels and field gradients, in VASP (150 atoms): 479 s on 16 vCPUs (AMD EPYC).", "LAK ground state, with core levels and field gradients, in VASP (150 atoms): 378 s on 16 vCPUs (AMD EPYC).", "HSE06 ground state, with core levels and field gradients, in VASP (150 atoms): 2,407 s on 16 vCPUs (Intel Xeon).", "semicore r²SCAN ground state, with core levels and field gradients, in VASP (150 atoms): 1,688 s on 16 vCPUs (AMD EPYC)."]}